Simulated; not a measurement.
{"formula": "Sc2V3O8", "space_group": "P-1", "property": "phonon spectrum", "method": {"name": "harmonic phonons by finite displacements in r²SCAN+U", "program": "The DFT code for the forces and phonopy 4.13 for the interpolation, with our own scripts for the force constants and sums", "known_error": "In our tests of r²SCAN on magnetic insulators, mostly with a U, the highest optical frequency at Γ, without any longitudinal shift, was typically 1% from the measured one and at worst 35% (17 crystals), and the entropy, which lacks the spins' part, up to 22% too low (4)."}, "notes": ["The force constants are from frozen waves at 12 distinct wavevectors, on a superlattice that is at least 12 Å across.", "The LO–TO splitting is from Born charges and ε∞ found by perturbation theory with PBEsol+U, on the crystal as relaxed in PBEsol+U, with a U of 2.4 eV on V, so the longitudinal modes and the highest frequency are less sure than the rest.", "The optical frequencies at Γ are without the shift of the longitudinal modes.", "The sums over the modes are given whether or not the crystal survives to each temperature, and leave out anharmonicity, thermal expansion and the spins' part.", "An instability between the calculated wavevectors could be missed, as could a weak one to a uniform strain.", "The Debye temperature is that of a Debye spectrum with the same mean frequency, and can lie far from the usual one, which rests on the sound waves.", "The dispersion's lines are in the reciprocal axes of the conventional cell, and run from Γ up to the wave that doubles the primitive cell. A point with * is interpolated, which is least sure for the lowest branches, and can make a real mode imaginary. At ζ = 0 the longitudinal modes have their shift for that direction.", "Wavevectors q are in the reciprocal axes of the conventional cell.", "The remaining notes are on the crystal's structure and ground state.", "In our tests on oxides, the gap in r²SCAN with a U missed measured ones by 0.5 eV on average, and was about as often too wide as too narrow.", "r²SCAN+U can choose the wrong magnetic order, or give one to a crystal that really has none.", "With a U, an order of the d orbitals can distort a crystal far more than it really does."], "caution": "Some of these results are doubtful; see the notes after them.", "values": {"has_imaginary_modes": false, "highest_frequency_cm-1": 771, "optical_frequencies_at_gamma_cm-1": [188, 194, 201, 215, 230, 231, 249, 281, 283, 289, 294, 325, 337, 347, 362, 364, 388, 398, 405, 417, 422, 435, 454, 458, 467, 483, 493, 509, 520, 524, 548, 572, 595, 632, 662, 712], "highest_longitudinal_frequency_at_gamma_cm-1": 771, "frequencies_at_zone_boundary_cm-1": {"q = (0, 0, 1/2)": [88, 109, 177, 180, 185, 213, 214, 221, 245, 251, 256, 257, 275, 303, 318, 328, 349, 375, 392, 395, 402, 409, 421, 430, 433, 445, 457, 464, 467, 478, 501, 544, 568, 581, 597, 613, 628, 745, 758], "q = (1/2, 0, 1/2)": [112, 134, 158, 175, 188, 190, 212, 213, 236, 240, 251, 273, 284, 306, 314, 325, 360, 375, 380, 393, 395, 407, 410, 421, 424, 445, 467, 482, 497, 499, 513, 521, 541, 561, 580, 637, 654, 717, 728], "q = (0, 1/2, 0)": [117, 132, 142, 162, 204, 219, 224, 230, 240, 260, 264, 268, 291, 310, 319, 329, 349, 350, 364, 398, 403, 408, 410, 433, 436, 441, 456, 458, 476, 495, 508, 551, 561, 563, 592, 632, 635, 690, 706], "q = (0, 1/2, 1/2)": [120, 138, 144, 164, 168, 191, 219, 234, 239, 250, 273, 276, 285, 306, 320, 340, 343, 358, 362, 382, 406, 423, 425, 429, 435, 437, 450, 467, 479, 509, 511, 553, 562, 577, 593, 623, 642, 686, 700], "q = (1/2, 1/2, 1/2)": [132, 151, 164, 174, 182, 205, 210, 222, 227, 234, 262, 289, 298, 315, 317, 322, 359, 360, 360, 375, 410, 413, 415, 425, 432, 449, 458, 478, 480, 497, 508, 523, 565, 576, 596, 641, 645, 692, 696], "q = (1/2, 0, 0)": [135, 137, 140, 152, 169, 187, 205, 212, 249, 253, 268, 293, 293, 308, 322, 328, 352, 368, 369, 376, 394, 400, 414, 419, 446, 451, 473, 485, 492, 497, 512, 522, 542, 559, 586, 653, 654, 688, 701], "q = (1/2, 1/2, 0)": [137, 152, 162, 178, 187, 194, 210, 217, 231, 248, 258, 296, 300, 306, 319, 332, 343, 366, 370, 382, 399, 409, 420, 425, 432, 441, 458, 486, 487, 497, 507, 530, 562, 563, 603, 627, 648, 693, 699]}, "dispersion_cm-1": {"(ζ, 0, 0)": {"ζ = 0": [0, 0, 0, 188, 194, 201, 215, 229, 231, 249, 283, 289, 294, 307, 326, 337, 347, 362, 364, 388, 398, 410, 417, 422, 435, 457, 467, 475, 483, 499, 520, 524, 548, 572, 584, 632, 644, 707, 712], "ζ = 1/4*": [80, 82, 137, 174, 183, 189, 205, 222, 236, 247, 272, 285, 293, 316, 326, 333, 353, 362, 370, 382, 395, 403, 415, 428, 443, 457, 465, 478, 481, 506, 516, 528, 540, 571, 585, 638, 648, 697, 713], "ζ = 1/2": [135, 137, 140, 152, 169, 187, 205, 212, 249, 253, 268, 293, 293, 308, 322, 328, 352, 368, 369, 376, 394, 400, 414, 419, 446, 451, 473, 485, 492, 497, 512, 522, 542, 559, 586, 653, 654, 688, 701]}, "(0, ζ, 0)": {"ζ = 0": [0, 0, 0, 194, 198, 215, 225, 229, 231, 249, 281, 287, 292, 294, 325, 337, 354, 362, 365, 388, 398, 407, 417, 422, 435, 454, 467, 483, 493, 507, 520, 520, 548, 572, 582, 613, 632, 687, 712], "ζ = 1/4*": [66, 72, 130, 177, 197, 205, 216, 232, 239, 252, 270, 281, 291, 299, 321, 341, 352, 356, 380, 383, 399, 409, 416, 428, 428, 446, 464, 476, 485, 498, 512, 537, 551, 576, 584, 625, 633, 686, 711], "ζ = 1/2": [117, 132, 142, 162, 204, 219, 224, 230, 240, 260, 264, 268, 291, 310, 319, 329, 349, 350, 364, 398, 403, 408, 410, 433, 436, 441, 456, 458, 476, 495, 508, 551, 561, 563, 592, 632, 635, 690, 706]}, "(0, 0, ζ)": {"ζ = 0": [0, 0, 0, 194, 199, 215, 217, 230, 231, 249, 282, 288, 294, 296, 326, 337, 361, 362, 388, 398, 405, 416, 417, 435, 437, 457, 463, 467, 483, 494, 520, 524, 548, 572, 575, 610, 632, 712, 757], "ζ = 1/4*": [48, 68, 145, 188, 197, 206, 217, 227, 238, 241, 252, 266, 281, 297, 329, 346, 356, 382, 391, 398, 402, 413, 415, 427, 435, 449, 455, 470, 473, 486, 509, 533, 560, 578, 593, 603, 633, 728, 760], "ζ = 1/2": [88, 109, 177, 180, 185, 213, 214, 221, 245, 251, 256, 257, 275, 303, 318, 328, 349, 375, 392, 395, 402, 409, 421, 430, 433, 445, 457, 464, 467, 478, 501, 544, 568, 581, 597, 613, 628, 745, 758]}}, "density_of_states": {"bin_width_cm-1": 40, "percent_of_modes": [0, 1, 2, 4, 8, 8, 8, 6, 8, 9, 11, 8, 8, 4, 6, 3, 2, 4, 1, 0]}, "mean_frequency_cm-1": 385, "mean_frequency_by_element_cm-1": {"Sc": 281, "V": 301, "O": 443}, "debye_temperature_of_the_mean_frequency_K": 739, "widest_gap_cm-1": 0, "zero_point_energy_meV_per_atom": 71.6, "vibrational_free_energy_meV_per_atom": {"50 K": 72, "100 K": 71, "200 K": 65, "298 K": 52, "600 K": -22, "1000 K": -175}, "vibrational_entropy_J_per_K_mol_atoms": {"50 K": 0.4, "100 K": 2.5, "200 K": 9.2, "298 K": 15.7, "600 K": 30.5, "1000 K": 42.6}, "isochoric_heat_capacity_J_per_K_mol_atoms": {"50 K": 1.2, "100 K": 5.6, "200 K": 14.0, "298 K": 18.6, "600 K": 23.0, "1000 K": 24.2}, "isochoric_specific_heat_at_298_K_J_per_g_K": 0.651, "mean_on_site_force_constant_N_per_m": {"Sc": 239, "V": 333, "O": 206}, "rms_displacement_along_one_axis_at_298_K_Å": {"Sc": 0.063, "V": 0.061, "O": 0.073}, "rms_displacement_along_one_axis_at_0_K_Å": {"Sc": 0.04, "V": 0.037, "O": 0.053}, "rms_displacement_by_axis_at_298_K_Å": {"Sc": {"a": 0.065, "b": 0.062, "c": 0.061}, "V": {"a": 0.061, "b": 0.061, "c": 0.061}, "O": {"a": 0.072, "b": 0.077, "c": 0.071}}}, "structure": {"cell": {"a": 4.982, "b": 5.752, "c": 6.01, "alpha": 118.34, "beta": 107.87, "gamma": 90.22}, "sites": [["Sc", "2i", 0.1648, 0.7304, 0.4632], ["V", "1a", 0, 0, 0], ["V", "2i", 0.4979, 0.7362, 0.0091], ["O", "2i", 0.0917, 0.1136, 0.7626], ["O", "2i", 0.0919, 0.6477, 0.7621], ["O", "2i", 0.4139, 0.6191, 0.2195], ["O", "2i", 0.4313, 0.1157, 0.2154]], "relaxed_in": "r²SCAN+U (U = 1 eV on V)", "starting_structure": "a calculated one from the Alexandria database"}, "ground_state": {"method": "r²SCAN+U", "program": "dft", "energy_above_hull_meV_per_atom": 9, "magnetic_order": "antiferromagnetic"}, "notes_on_the_results": {"notes": ["The zone's boundary is listed only where a wave doubles the cell. The softest mode there has 57% of its kinetic energy on V and 42% on O, and moves the atoms mostly along b. O moves furthest.", "The spectrum has no gap wider than 6 cm⁻¹.", "The forces are those of its calculated antiferromagnetic order at 0 K.", "Its d or f orbitals are ordered, and how its modes split depends on which of their states the search found.", "The remaining notes are on the crystal's structure and ground state.", "The crystal's relaxation began in space group C2/m with 13 atoms in the primitive cell, and didn't keep that symmetry.", "Against the structure on which the magnetic orders were first compared, the lowest one's relaxation shifts atoms by up to 0.06 Å."]}, "run_times": {"this_property": ["r²SCAN+U single point, 270 runs (spin-polarised): from 26 s (26 atoms, 96 k-points) to 3.1 min (52 atoms, 48 k-points) on 16 vCPUs (AMD EPYC), summing to 6.7 h.", "PBEsol+U single point, 3 runs (26 atoms, spin-polarised): from 10 s (40 k-points) to 26 s (144 k-points) on 16 vCPUs (AMD EPYC), summing to 48 s.", "PBEsol+U search for the lowest filling of the orbitals (26 atoms, 12 k-points, spin-polarised, light settings): 93 s on 4 vCPUs (AMD EPYC).", "PBEsol+U relaxation (26 atoms, 40 k-points, spin-polarised, 6 steps): 24 s on 16 vCPUs (AMD EPYC).", "PBEsol+U single point with band energies, 3 runs (26 atoms, 144 k-points, spin-polarised): from 28 s (bands at 29 k-points) to 47 s (bands at 156 k-points) on 16 vCPUs (AMD EPYC), summing to 1.9 min.", "PBEsol+U DFPT permittivity and Born charges with their ground state (26 atoms, 80 k-points, 96-point k-mesh for the field's response in a reduced basis, spin-polarised): 9.5 min on 16 vCPUs (AMD EPYC).", "phonopy, phonon spectrum and thermal properties from given force constants (13 atoms): 9 s on 4 vCPUs (AMD EPYC).", "phonopy, phonon density of states from given force constants (13 atoms): 5 s on 4 vCPUs (AMD EPYC).", "phonopy, phonon dispersion from given force constants (13 atoms): 2 s on 4 vCPUs (AMD EPYC).", "Together these used 110 vCPU-hours."]}}